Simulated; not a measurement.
{"step": "the O vacancy + H₂ → 2 H on its cations", "site": "a vacancy of O", "place": "0.8 Å into the amorphous Al₂SiO₅ from interface 1, the Ga face, (0001), of GaN under Al₂SiO₅", "stack": "Al₂SiO₅ on GaN(0001)", "series": ["the reactions of one O vacancy (at O160, a vacancy of O) in a stack of Al₂SiO₅ on GaN(0001), by the reagent", "the step the O vacancy + H₂ → 2 H on its cations, at the O vacancy of amorphous Al₂SiO₅ in a stack of Al₂SiO₅ on GaN(0001), by its depth at interface 1, the Ga face, (0001), of GaN under Al₂SiO₅"], "model": "The clean cell has 275 atoms and is 11.5 × 11.5 Å in the plane. It repeats 13 Å of GaN and 11 Å of amorphous Al₂SiO₅, with no vacuum. The cell is a periodic stack of 13 Å of GaN(0001), at its own r²SCAN lattice in the plane, and 11 Å of amorphous Al₂SiO₅, of about 2.8 g/cm³. The channel's two faces have 14 Ga–O, 7 N–Al, 5 N–Si, 3 N–H and 1 Ga–H bonds. The film has just enough oxygen to close every shell. The learned potentials NEP89 and PET-MAD melted the film and cooled it over about 110 ps, with restraints that kept the faces' chosen bonds, the layers and a small dipole, and kept it from crystallising. It was chosen from several such quenches for a clean gap and a weak field in the channel, in r²SCAN. r²SCAN made and undid 12 defects in it, to let it settle, and relaxed its atoms and its period. A real interface has many local structures, and this is only one model.", "method": "Plane-wave PAW DFT in our DFT code, with waves that fade out about a cutoff of 510 eV and end at 561, the one k-point (¼, ¼, ¼) and 0.01 eV of Gaussian smearing. A model of springs sketched routes for this step, with its possible partners and the sides from which they meet. A learned potential followed those, and proposed 3 routes. The meta-GGA r²SCAN took a single point at each one's top, and relaxed the ends of each, with all atoms free in a fixed lattice. It ran a climbing-image nudged elastic band of five inner images on 2 of them, and the one with about the lowest top is given, with a preference for the named bonds and for low ends. The screened hybrid HSE06 then relaxed that route's ends and band again. The values in the double range-separated hybrid HISS are single points on HSE06's structures. The values in r²SCAN+rVV10 and the GGA RPBE are single points on r²SCAN's structures. The periodic images of each stage's fitted dipole are removed by this study's own model of layered dielectrics. Every functional's start, top and end were solved with a search for lower electronic states. This is one step at one site of one model, and another mechanism can be lower. The energies have no vibrations, tunnelling or temperature.", "known_errors": "Against 10 measured activation energies of H₂'s reaction with dangling bonds and of the H's loss, with zero-point terms, HSE06 was 0.35 eV off on average (16% of their size). That missed our marks, but beat predicting no change between like cases. The others' mean misses were: HISS 0.36 eV (17%), r²SCAN 0.39 eV (18%). At the Si and Ge of a channel, its barriers counted from H₂ in the gas were on average 0.33 eV too low (21%), and its energies to free an H atom 0.48 eV too high (18%). Some of the measured barriers count from H₂ dissolved in the oxide, which could move that first error by 0.1 eV (6%) either way. Those are all in Si, SiGe, SiC or SiO₂, and no other material's, passivant's or step's energy was checked. In 162 cases drawn at random, a wider search from another seed found a top over 0.1 eV lower in r²SCAN for 11, by up to 1.05 eV (65% of its barrier). In 124 cases, VASP's r²SCAN barrier on the same structures differed by 0.01 eV on average (0.9%). A site alone was relaxed once from the clean stack's structure, with no search for lower forms. ", "notes": ["In r²SCAN another route's start, with the reactants placed otherwise, lies 0.07 eV under this one's, so the barrier from there is that much higher."], "conventions": "The reaction energy is the end's less the start's. Each is this route's own local minimum, with the reactants or the products side by side, and their lowest form can lie well under it. Atoms keep their numbers in the clean stack, but for added ones and the site's own H, which follow those, and z runs across the layers. Each near atom is given in one periodic image, so a bond may cross the cell's edge. An IAO charge is an atom's charge in our DFT code's intrinsic atomic orbitals.", "bonds_in_HSE06": {"broken": ["Ga145–Al212", "H276–H277"], "formed": ["Ga145–H276", "Ga145–H277", "Al192–H276", "Al212–H277"]}, "barrier_eV": {"HSE06": 0.39, "HISS": 0.39, "r²SCAN": 0.37, "r²SCAN+rVV10": 0.38, "RPBE": 0.53}, "reverse_barrier_eV": {"HSE06": 1.23, "HISS": 1.3, "r²SCAN": 1.18, "r²SCAN+rVV10": 1.16, "RPBE": 1.22}, "reaction_energy_eV": {"HSE06": -0.83, "HISS": -0.9, "r²SCAN": -0.81, "r²SCAN+rVV10": -0.79, "RPBE": -0.69}, "eV over the neutral site alone and H₂ in the gas": {"start": {"HSE06": 1.02, "HISS": 1.04, "r²SCAN": 0.93, "r²SCAN+rVV10": 0.82, "RPBE": 1.24}, "top": {"HSE06": 1.41, "HISS": 1.44, "r²SCAN": 1.31, "r²SCAN+rVV10": 1.2, "RPBE": 1.77}, "end": {"HSE06": 0.19, "HISS": 0.14, "r²SCAN": 0.12, "r²SCAN+rVV10": 0.04, "RPBE": 0.56}}, "agreement_of_the_functionals": {"spread_of_the_barrier": "0.16 eV, or 41% of HSE06's barrier", "all_give_the_reaction_energy_one_sign": true}, "paths": {"HSE06": {"distance_along_it_angstrom": [0.0, 1.04, 2.54, 3.73, 4.97, 5.98, 7.25], "uncorrected_energy_eV": [0.0, 0.22, 0.38, -0.37, -0.58, -0.52, -0.84], "lengths_angstrom": {"Ga145–Al212": [2.73, 2.74, 3.06, 3.25, 3.2, 3.23, 3.23], "Ga145–H276": [3.12, 3.23, 2.78, 2.89, 1.94, 1.81, 1.77], "Ga145–H277": [2.49, 2.55, 1.87, 1.58, 1.61, 1.63, 1.64], "Al192–H276": [2.72, 2.62, 1.74, 1.59, 1.65, 1.71, 1.74], "Al212–H277": [2.39, 2.56, 2.55, 1.94, 1.75, 1.72, 1.73], "H276–H277": [0.74, 0.75, 0.97, 2.04, 1.96, 2.02, 2.08]}}, "r²SCAN": {"distance_along_it_angstrom": [0.0, 1.28, 2.73, 3.89, 5.2, 6.24, 7.42], "uncorrected_energy_eV": [0.0, 0.1, 0.36, -0.3, -0.5, -0.45, -0.81], "lengths_angstrom": {"Ga145–Al212": [2.74, 2.75, 3.08, 3.25, 3.2, 3.23, 3.23], "Ga145–H276": [3.11, 3.23, 2.78, 3.0, 1.97, 1.77, 1.74], "Ga145–H277": [2.46, 2.53, 1.86, 1.57, 1.6, 1.63, 1.63], "Al192–H276": [2.73, 2.64, 1.74, 1.61, 1.65, 1.72, 1.74], "Al212–H277": [2.38, 2.54, 2.58, 1.97, 1.75, 1.71, 1.72], "H276–H277": [0.74, 0.74, 0.97, 2.08, 1.94, 2.03, 2.08]}}}, "hydrogen's_vibrations_in_r²SCAN": {"moving_atoms_with_all_others_held": ["H276", "H277"], "harmonic_modes_per_cm": {"start": [389, 475, 637, 730, 780, 4314], "top": [323, 826, 917, 1151, 1433, 1563], "end": [559, 704, 1037, 1104, 1715, 2021], "H₂ in the gas": [4437]}, "note": "The top's unstable mode needs atoms that are held here, so it isn't among these, and the top's zero-point term keeps a mode too many.", "zero_point_energy_to_add_eV": {"barrier": {"H": -0.069, "D": -0.049}, "top_over_H₂_in_the_gas": {"H": 0.11, "D": 0.08}, "reverse_barrier": {"H": -0.057, "D": -0.041}, "reaction_energy": {"H": -0.012, "D": -0.008}}}, "rates": {"about": "Estimates as (kT/h) exp(−barrier/kT), with any zero-point term above, and with no entropy or tunnelling. They are for atoms that already lie as at that end, so the supply of a reactant isn't in them. A barrier under 0.15 eV has none, nor has a path with no top between its ends, or an end that is held or that lies over a dip. The isotope ratio is from the harmonic partition functions of the modes above. An error of 0.1 eV is a factor of 18 at 125 °C, and of 6 at 400 °C.", "forward at 125 °C": {"log10_per_second": {"HSE06": 8.9, "HISS": 8.9, "r²SCAN": 9.1, "r²SCAN+rVV10": 9.0, "RPBE": 7.1}, "spread_in_decades": 2.0, "rate_over_that_with_D_for_every_moving_H": 2.2}, "forward at 400 °C": {"log10_per_second": {"HSE06": 10.7, "HISS": 10.7, "r²SCAN": 10.9, "r²SCAN+rVV10": 10.8, "RPBE": 9.7}, "spread_in_decades": 1.2, "rate_over_that_with_D_for_every_moving_H": 1.7}, "reverse at 125 °C": {"log10_per_second": {"HSE06": -1.9, "HISS": -2.8, "r²SCAN": -1.3, "r²SCAN+rVV10": -1.0, "RPBE": -1.8}, "spread_in_decades": 1.8, "rate_over_that_with_D_for_every_moving_H": 1.5}, "reverse at 400 °C": {"log10_per_second": {"HSE06": 4.4, "HISS": 3.8, "r²SCAN": 4.7, "r²SCAN+rVV10": 4.9, "RPBE": 4.4}, "spread_in_decades": 1.1, "rate_over_that_with_D_for_every_moving_H": 1.2}}, "electrons_in_HSE06": {"gap of GaN, eV": 3.21, "start": {"iao_charges": {"H276": 0.04, "H277": -0.01, "Al192": 1.36, "Ga145": 0.35, "Al212": 1.15}, "localised orbitals over the valence edge of GaN": [{"eV": 1.99, "spin": "both", "filling": 1.0, "largest_shares": {"Ga145": 0.35, "Al212": 0.11, "N131": 0.09, "H277": 0.07}}]}, "top": {"iao_charges": {"H276": -0.17, "H277": 0.06, "Al192": 1.24, "Ga145": 0.42, "Al212": 1.27}, "localised orbitals over the valence edge of GaN": [{"eV": 1.91, "spin": "both", "filling": 1.0, "largest_shares": {"Ga145": 0.21, "H276": 0.19, "H277": 0.17, "N131": 0.06}}]}, "end": {"iao_charges": {"H276": -0.28, "H277": -0.21, "Al192": 1.28, "Ga145": 0.77, "Al212": 1.27}, "localised orbitals over the valence edge of GaN": [{"eV": 0.46, "spin": "both", "filling": 1.0, "largest_shares": {"H276": 0.32, "H277": 0.12, "N131": 0.08, "O155": 0.07}}]}}, "ends_in_HSE06": {"start": [{"atom": "H276", "bonds_angstrom": {"H277": 0.744}}, {"atom": "H277", "bonds_angstrom": {"H276": 0.744}}, {"atom": "Al192", "bonds_angstrom": {"O197": 1.707, "O155": 1.769, "O159": 1.788, "O214": 1.873}, "bond_angles_degrees": [94.6, 108.2, 108.2, 111.7, 115.6, 116.5]}, {"atom": "Ga145", "bonds_angstrom": {"N130": 2.064, "N131": 2.071, "N127": 2.123, "Al212": 2.731}, "bond_angles_degrees": [81.2, 99.1, 99.9, 102.8, 128.5, 131.3]}, {"atom": "Al212", "bonds_angstrom": {"O249": 1.772, "O164": 1.796, "O161": 1.855, "O247": 1.946, "Ga145": 2.731}}], "end": [{"atom": "H276", "bonds_angstrom": {"Al192": 1.738, "Ga145": 1.774}, "bond_angles_degrees": [166.1]}, {"atom": "H277", "bonds_angstrom": {"Ga145": 1.638, "Al212": 1.733}, "bond_angles_degrees": [146.6]}, {"atom": "Al192", "bonds_angstrom": {"O197": 1.718, "H276": 1.738, "O155": 1.813, "O159": 1.82, "O214": 2.077}}, {"atom": "Ga145", "bonds_angstrom": {"H277": 1.638, "H276": 1.774, "N130": 1.971, "N127": 1.983, "N131": 2.044}}, {"atom": "Al212", "bonds_angstrom": {"H277": 1.733, "O249": 1.771, "O164": 1.785, "O247": 1.838, "O161": 1.85}}]}, "near_atoms_in_HSE06_angstrom": {"start": {"H277": [-0.74, 0.45, 0.45], "H276": [-0.7, 0.35, 1.19], "Ga145": [0.54, 0.31, -1.68], "Al192": [-0.41, -2.33, 0.86], "O249": [1.58, 0.93, 1.76], "Al212": [1.1, 1.98, 0.41], "O155": [-1.84, -1.9, -0.1], "O197": [0.0, -1.27, 2.13], "O159": [1.07, -2.68, -0.08], "N127": [-1.31, -0.26, -2.56], "O161": [-0.38, 2.88, -0.26], "O156": [-3.07, 0.6, -0.05], "O201": [-1.77, 2.15, 1.98], "N130": [1.78, -1.06, -2.59], "Ga140": [-1.76, -2.04, -2.02], "Si255": [-2.95, 1.22, 1.48], "N131": [0.92, 2.05, -2.74], "O164": [2.73, 2.3, -0.27], "Ga144": [1.26, -2.81, -2.0], "O267": [-3.1, -0.3, 2.17], "Al265": [-0.83, 3.45, 1.38], "Si199": [-0.49, -1.14, 3.62], "Si215": [2.54, 1.18, 2.97], "O247": [0.96, 3.48, 1.64], "Al206": [3.98, 1.31, 0.48], "O214": [-0.75, -3.79, 1.98], "Ga149": [2.67, 2.52, -2.15], "O225": [-0.59, 0.32, 4.22], "N126": [-0.47, -3.32, -2.67], "Al172": [2.37, -3.47, 0.9], "O162": [-0.77, -4.84, -0.36], "Si272": [-0.27, -5.1, 1.1]}, "top, those over 0.1 Å from the start": {"H277": [0.0, 0.0, 0.0], "H276": [-0.55, -0.35, 0.72], "Ga145": [0.48, 0.31, -1.78], "Al192": [-0.37, -2.07, 0.89], "O249": [1.52, 1.02, 1.75], "Al212": [1.15, 2.22, 0.52], "O155": [-1.88, -2.03, -0.13], "O197": [0.41, -1.41, 2.42], "O161": [-0.3, 2.98, -0.25], "O201": [-1.63, 2.05, 1.86], "Si199": [-0.51, -1.18, 3.75], "O247": [0.95, 3.59, 1.71], "O162": [-0.69, -4.96, -0.39]}, "end, those over 0.1 Å from the start": {"H277": [0.67, 0.76, -0.37], "H276": [-0.08, -1.14, -0.74], "Ga145": [0.39, 0.15, -1.86], "Al192": [-0.37, -2.15, 0.65], "Al212": [1.14, 2.15, 0.57], "O155": [-2.03, -2.07, -0.08], "O197": [-0.11, -1.12, 1.99], "O159": [1.15, -2.86, -0.06], "N127": [-1.39, -0.26, -2.62], "O161": [-0.29, 3.02, -0.23], "O201": [-1.62, 2.0, 1.85], "Si255": [-2.89, 1.15, 1.46], "N131": [0.87, 1.96, -2.69], "Si199": [-0.48, -1.09, 3.52], "O247": [0.92, 3.51, 1.78], "Al172": [2.41, -3.57, 0.96], "O162": [-0.74, -4.98, -0.35]}}, "other_routes_in_r²SCAN": ["Its top lies 0.34 eV over the given one's."], "run_times": ["r²SCAN relaxation in our DFT code (275 atoms): 123 s on 16 vCPUs (AMD EPYC).", "r²SCAN single point with a search for lower states in our DFT code, 5 runs (274 to 276 atoms): 134 to 421 s each on 16 vCPUs (AMD EPYC, Intel Xeon).", "sketches of the reaction's routes from a model of springs: 5 s on 2 vCPUs (AMD EPYC).", "searches for saddles and their ends with a learned potential, and not DFT (276 atoms): 65 s on one shared H100.", "r²SCAN single point in our DFT code, 3 runs (276 atoms): 86 to 173 s each on 16 vCPUs (Intel Xeon).", "r²SCAN relaxation of a reaction's end in our DFT code, 7 runs (274 to 276 atoms): 128 to 204 s each on 16 vCPUs (AMD EPYC, AMD EPYC 9755, Intel Xeon).", "r²SCAN elastic band in our DFT code, 2 runs (276 atoms): 1,219 to 2,108 s each on 16 vCPUs (AMD EPYC, Intel Xeon 6975P-C).", "HSE06 relaxation in our DFT code (275 atoms): 426 s on 16 vCPUs (AMD EPYC).", "HSE06 single point with a search for lower states in our DFT code (275 atoms): 43 s on one H200.", "HSE06 relaxation of a reaction's end in our DFT code, 3 runs (274 to 276 atoms): 537 to 850 s each on 16 vCPUs (Intel Xeon).", "HSE06 elastic band in our DFT code (276 atoms): 3,367 s on 32 vCPUs (AMD EPYC).", "HSE06 single point with a search for lower states in our DFT code, 4 runs (274 to 276 atoms): 758 to 1,654 s each on 32 vCPUs (AMD EPYC, Intel Xeon).", "HISS single point with a search for lower states in our DFT code, 4 runs (274 to 276 atoms): 763 to 1,891 s each on 32 vCPUs (AMD EPYC, Intel Xeon).", "HISS single point with a search for lower states in our DFT code (275 atoms): 75 s on one H100.", "RPBE single point with a search for lower states in our DFT code, 5 runs (274 to 276 atoms): 111 to 312 s each on 16 vCPUs (AMD EPYC, AMD EPYC 9755, Intel Xeon).", "r²SCAN+rVV10 single point with a search for lower states in our DFT code, 5 runs (274 to 276 atoms): 212 to 488 s each on 16 vCPUs (AMD EPYC 9755, Intel Xeon).", "r²SCAN displacements of hydrogen in our DFT code, 3 runs (276 atoms): 559 to 928 s each on 16 vCPUs (Intel Xeon)."]}